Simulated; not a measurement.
{"formula": "CsKPdS2", "space_group": "Imm2", "property": "effective masses", "method": {"name": "r²SCAN+rVV10 without spin–orbit coupling or phonons, as the bare bands' conductivity masses, averaged over each edge's carriers at 300 K", "program": "The DFT code and BoltzTraP2 26.3.1"}, "notes": ["A carrier's mass is the harmonic mean over directions.", "The distance to the next band is the least at one k-point, among the states within 0.1 eV of the edge.", "Coordinates of k are in the reciprocal axes of the conventional cell.", "The remaining notes are on the crystal's structure and ground state.", "The gap in r²SCAN+rVV10 is typically 20 to 30% too narrow, by our tests."], "caution": "Some of these results are doubtful; see the notes after them.", "values": {"electron_mass_mₑ": 1.2, "electron_masses_by_direction_mₑ": {"along a": 0.66, "along b": 1.1, "along c": 8.8}, "electron_density_of_states_mass_mₑ": 3.8, "effective_density_of_conduction_states_at_300_K_per_cm3": 1.9e+20, "conduction_bottom_at": "near k = (0.28, 0.54, 0.05)", "distance_to_the_next_conduction_band_eV": 2.23, "hole_mass_mₑ": 1.3, "hole_masses_by_direction_mₑ": {"along a": 0.96, "along b": 1.1, "along c": 3.1}, "hole_density_of_states_mass_mₑ": 1.4, "effective_density_of_valence_states_at_300_K_per_cm3": 4.3e+19, "valence_top_at": "Γ", "distance_to_the_next_valence_band_eV": 0.62}, "structure": {"cell": {"a": 3.657, "b": 7.365, "c": 9.853}, "sites": [["Cs", "2a", 0, 0, 0], ["K", "2a", 0, 0, 0.3815], ["Pd", "2b", 0, 0.5, 0.1869], ["S", "4d", 0, 0.2083, 0.6872]], "relaxed_in": "r²SCAN+rVV10", "starting_structure": "a calculated one from the Open Quantum Materials Database"}, "ground_state": {"method": "r²SCAN+rVV10", "program": "dft", "energy_above_hull_meV_per_atom": 31, "magnetic_order": "none"}, "notes_on_the_results": {"notes": ["The gap of these bands, 1.26 eV, is well under HSE06's with spin–orbit coupling, 2.15, so their edges may be other states than the real ones, or have other shapes."], "on_the_method": {"known_error": "These bands' gap is far from HSE06's, which our tests don't cover, and a light band's mass can then be off by a factor of two or more."}}, "run_times": {"this_property": ["r²SCAN+rVV10 single point with band energies, 2 runs (5 atoms, 81 k-points): 6 s (bands at 1 k-point) and 13 s (bands at 78 k-points) on 4 vCPUs (Intel Xeon).", "r²SCAN+rVV10 single point with band energies, 4 runs (5 atoms, 81 k-points): from 10 s (bands at 263 k-points) to 14 s (bands at 320 k-points) on 16 vCPUs (Intel Xeon), summing to 48 s.", "BoltzTraP2, band interpolation and Boltzmann transport (5 atoms, 2 bands, 591 irreducible k-points): 5 s on 4 vCPUs (AMD EPYC).", "Together these used 14 vCPU-minutes."]}}